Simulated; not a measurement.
{"formula": "RbCuZrTe3", "space_group": "P2_1/m", "property": "orbital make-up of the electronic states", "method": {"name": "r²SCAN+rVV10, with Löwdin's projections of the states", "program": "our DFT code", "known_error": "In our tests on 61 crystals, our DFT code and VASP agreed within 0.05 eV on a centre and 1 point on a share nine times in ten, but another choice of orbitals often changes a share by 10 to 60% of itself, and typically moves a centre by 0.1 eV, or by 0.3 for an early metal's d and 0.7 for a metal's p."}, "notes": ["Our DFT code projects the states on free atoms' orbitals, made orthogonal by Löwdin's method, and our own script averages over energy, so counts and shares are approximate.", "A shell's centre is the mean energy of the middle 80% of its filled states, over all its element's atoms, and its marks are the means around their 10% and 90% points. Its count includes its share of the bonds, so a formally empty shell has one too.", "Energies are from the valence-band top, and states are counted down to −12 eV, or −17 for Rb 4p, Zr 4d, Te 5s and Te 5p. A shell may have gaps between its marks, so its centre is a mean and needn't be a level. Weight in a distant band can pull a mark far out, and the centre too.", "The shares of the highest filled and the lowest empty state are means over any states that are degenerate with them. Those within 0.3 eV can differ, since a flatter band nearby can outweigh that state.", "The rest of the states lies in shells that aren't named, such as most elements' outer s, or in no orbital, as between the atoms. Most metals' empty p shells aren't projected on, so their neighbours' counts and shares take in part of that weight.", "These states are calculated without spin–orbit coupling, which would split Rb 4p and Te 5p, and could mix or swap the make-up of the band edges.", "The remaining notes are on the crystal's structure and ground state.", "r²SCAN+rVV10 puts Cu's and Ag's filled d levels too high, so such a compound's gap is typically 0.6 to 1.1 eV too narrow, and can close.", "With spin–orbit coupling a gap in r²SCAN+rVV10 is usually too narrow, so it needn't be nearer the real one than the gap without."], "values": {"filled_shells": {"Rb 4p": {"electrons_per_atom": 6.0, "centre_eV": -11.96, "lower_mark_eV": -12.3, "upper_mark_eV": -11.4}, "Cu 3d": {"electrons_per_atom": 9.8, "centre_eV": -2.69, "lower_mark_eV": -3.7, "upper_mark_eV": -1.5}, "Zr 4d": {"electrons_per_atom": 2.8, "centre_eV": null, "lower_mark_eV": null, "upper_mark_eV": -1.2}, "Te 5s": {"electrons_per_atom": 1.8, "centre_eV": -11.28, "lower_mark_eV": -12.2, "upper_mark_eV": -9.1}, "Te 5p": {"electrons_per_atom": 4.7, "centre_eV": -2.83, "lower_mark_eV": -4.6, "upper_mark_eV": -1.1}}, "shares_within_0.3_eV_of_the_valence_band_top_percent": {"Te 5p": 65, "Cu 3d": 18, "Zr 4d": 15, "the rest": 2}, "shares_within_0.3_eV_of_the_conduction_band_bottom_percent": {"Zr 4d": 77, "Te 5p": 12, "Cu 3d": 1, "Te 5s": 1, "the rest": 9}, "shares_of_the_highest_filled_state_percent": {"Te 5p": 66, "Cu 3d": 18, "Zr 4d": 15, "the rest": 1}, "shares_of_the_lowest_empty_state_percent": {"Zr 4d": 79, "Te 5p": 9, "Te 5s": 1, "Cu 3d": 1, "the rest": 11}}, "structure": {"cell": {"a": 8.998, "b": 4.158, "c": 10.886, "beta": 113.37}, "sites": [["Rb", "2e", 0.2302, 0.25, 0.2033], ["Cu", "2e", 0.4138, 0.25, 0.8935], ["Zr", "2e", 0.8006, 0.25, 0.3315], ["Te", "2e", 0.416, 0.25, 0.6552], ["Te", "2e", 0.7313, 0.25, 0.0547], ["Te", "2e", 0.9521, 0.25, 0.6302]], "relaxed_in": "r²SCAN+rVV10", "starting_structure": "a calculated one from the Open Quantum Materials Database"}, "ground_state": {"method": "r²SCAN+rVV10", "program": "our DFT code", "energy_above_hull_meV_per_atom": 0, "magnetic_order": "none"}, "notes_on_the_results": {"notes": ["Part of Zr 4d lies far down, among the s bands, which pull its lower mark down to −7.6 eV, and can pull its centre too, which comes out at −2.97 eV, so neither is given as a value.", "The highest energy at which Rb 4p holds most of the states is −11.60 eV, with no empty range between that and the next filled states."]}, "run_times": {"this_property": ["Our DFT code, r²SCAN+rVV10 single point with density of states (12 atoms, 84 k-points, 546-point k-mesh for the density of states): 61 s on 16 vCPUs (Intel Xeon)."]}}